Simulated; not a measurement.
{"formula": "C15H18N2O2S", "space_group": "P-1", "property": "point defect", "of": {"defect": "C vacancy", "site": ["C", "2i", 0.3714, 0.861, 0.5982]}, "method": {"name": "r²SCAN+rVV10 supercell at one k-point, searched from several starting structures in PBEsol, corrected for its size, and set against HSE06's band edges", "program": "VASP 6.6.1, with our DFT code for the band edges and the permittivity, and pydefect 0.10.1 for the correction"}, "notes": ["The remaining notes are on the crystal's structure and ground state.", "In a crystal of molecules, the gap in r²SCAN+rVV10 was typically 35 to 45% narrower than by G₀W₀ in our tests."], "caution": "Some of these results are doubtful; see the notes after them.", "values": {"host_band_gap_eV": 3.95, "stable_charges": [1, 0], "transition_levels": [{"charges": "+1/0", "above_valence_band_eV": 0.04, "below_conduction_band_eV": 3.9}], "formation_energy_with_fermi_level_at_valence_band_top_eV": {"+1": 0.18, "0": 0.22, "-1": 4.45}, "formation_energy_with_fermi_level_in_mid_gap_eV": 0.22, "growth_for_these_energies": {"chemical_potentials_from_elements_at_0_K_eV": {"C": 0.0}, "in_equilibrium_with": ["the phases into which the crystal would decompose, in its place", "elemental C", "solid CH₄ from the Materials Project", "solid (NH₄)₂S from OQMD", "solid (NH₄)₂S₅ from the Materials Project"]}, "unpaired_electrons": {"+1": 1, "0": 0}}, "structure": {"cell": {"a": 7.909, "b": 7.891, "c": 11.789, "alpha": 86.65, "beta": 80.67, "gamma": 66.58}, "sites": [["C", "2i", 0.0457, 0.2266, 0.0033], ["C", "2i", 0.0592, 0.3771, 0.8206], ["C", "2i", 0.1328, 0.5776, 0.1768], ["C", "2i", 0.1504, 0.2792, 0.912], ["C", "2i", 0.1424, 0.7343, 0.9929], ["C", "2i", 0.1719, 0.9429, 0.3199], ["C", "2i", 0.2175, 0.1887, 0.5674], ["C", "2i", 0.2242, 0.9666, 0.4317], ["C", "2i", 0.2282, 0.6365, 0.084], ["C", "2i", 0.2451, 0.4647, 0.2663], ["C", "2i", 0.2509, 0.7889, 0.8921], ["C", "2i", 0.3229, 0.0396, 0.6331], ["C", "2i", 0.3234, 0.8221, 0.4966], ["C", "2i", 0.3517, 0.2295, 0.9217], ["C", "2i", 0.3714, 0.861, 0.5982], ["H", "2i", 0.0208, -0.0074, 0.3245], ["H", "2i", 0.1147, 0.152, 0.0742], ["H", "2i", 0.0883, 0.2473, 0.4234], ["H", "2i", 0.1723, 0.4987, 0.354], ["H", "2i", 0.1607, 0.907, 0.8477], ["H", "2i", 0.2368, 0.7983, 0.2948], ["H", "2i", 0.2174, 0.0242, 0.2531], ["H", "2i", 0.2797, 0.3178, 0.2527], ["H", "2i", 0.3172, 0.6748, 0.8302], ["H", "2i", 0.3642, 0.0694, 0.71], ["H", "2i", 0.3662, 0.682, 0.4672], ["H", "2i", 0.3754, 0.603, 0.0832], ["H", "2i", 0.3752, 0.4849, 0.2582], ["H", "2i", 0.3602, 0.8228, 0.9184], ["H", "2i", 0.3804, 0.1602, 1.0034], ["H", "2i", 0.3829, 0.3522, 0.9188], ["H", "2i", 0.4485, 0.1394, 0.8523], ["H", "2i", 0.4498, 0.7474, 0.6496], ["O", "2i", 0.0696, 0.653, 0.6915], ["O", "2i", 0.3694, 0.4019, 0.7136], ["N", "2i", 0.1531, 0.3699, 0.5864], ["N", "2i", 0.1719, 0.1418, 0.4698], ["S", "2i", 0.1762, 0.4552, 0.6992]], "relaxed_in": "r²SCAN+rVV10", "starting_structure": "a measured one from the Crystallography Open Database"}, "ground_state": {"method": "r²SCAN+rVV10", "program": "our DFT code", "energy_above_hull_meV_per_atom": 171, "magnetic_order": "none"}, "notes_on_the_results": {"notes": ["Charges from +2 to −2 were calculated, in a supercell of 152 atoms whose images lie 8.7 Å apart. There, at one mean-value k-point, away from Γ, VASP relaxed 13 defect structures with PBEsol, and then, with r²SCAN+rVV10, the best at each charge that the defect held. A relaxation stops, often at its first step in the second functional, once it is predicted to gain under 4 meV more in the first or 8 meV in the second, and that gain is counted. One that runs out of steps may have up to 50 meV left. The size correction (after Kumagai and Oba) uses a static permittivity of 3.2 to 3.7 by axis. Of the 15 sites that C has, only three were calculated.", "Aligned by the mean electrostatic potential, HSE06's valence-band top lies 0.37 eV below r²SCAN+rVV10's, and its conduction-band bottom 0.41 eV above r²SCAN+rVV10's, whose gap is 3.17 eV with the supercell's settings. Unless it is said below, a deep level stays put while those edges move, so its depth changes by that edge's shift.", "No negative state was found to be stable in the gap (though the crossing (0/−1) lies only 0.28 eV inside the conduction band).", "At a charge of 0, one H atom nearby moves 2.3 Å, into the empty site, and then has 1 C at 1.10 Å, while one other H atom moves 1.3 Å towards the site, and 3 atoms have between them formed 1 C–H bond of 1.10 Å and 1 C–C bond of 1.50 Å. At a charge of +1, with one unpaired electron and 32% of the atoms' spin on one C and one N, one H atom nearby moves 2.2 Å, into the empty site, and then has 1 C at 1.10 Å, while one other H atom moves 1.3 Å towards the site, and 3 atoms have between them formed 1 C–H bond of 1.10 Å and 1 C–C bond of 1.49 Å.", "By these energies the crystal can't form from H₂, N₂ and O₂ at 1000 K and 1 bar (−0.71 eV for H, −1.03 eV for N and −1.10 eV for O), so, of the growths that its competing phases allow, the one that needs the least of those gases is taken, whether or not it is the best. These energies put the crystal 171 meV per atom above its competing phases of other formulas, so it is taken as level with them, which narrows the chemical potentials' range or fixes them.", "It didn't settle on every site, so a lower one may have been missed.", "With the Fermi level at the valence-band top, the formation energy is 1.78 eV at a charge of +2 and 9.15 eV at −2. By these runs those charges are never stable, and in a larger cell the defect may not keep them.", "No growth is in equilibrium with so unstable a crystal. Its own atoms' chemical potentials are on average 0.17 eV higher than those that are used, and one element's may be many times that, which would shift the formation energies, but not the levels.", "At a charge of −1, where it isn't stable, the last carriers may be the band's own, which only so small a cell holds near the defect. The level (+1/0) lies inside r²SCAN's own valence band, and would leave the gap if it moved with that edge to HSE06's. The level (+1/0) lies so near the valence-band top that the charge +1 may not be stable. By this method, the last hole at a charge of +1 is bound hardly more deeply, if at all, than one that traps itself in the perfect crystal, which gains perhaps 0.23 eV with its self-interaction avoided. So it may belong or pass to the host, and that charge may not be stable. Only the nearest neighbours are listed, so longer bonds may be left out. HSE06 often makes so wide a gap too narrow, by a few tenths of an eV or, in the widest, by over 2 eV, so levels may lie further from one edge or both than is given, and one just inside the true gap may be missed. The edges' error also passes into the formation energies of charged states, and of those with a shallow or localised carrier."], "on_the_method": {"known_error": "This sort of defect wasn't checked systematically, but donors' levels deeper than 0.1 eV were 0.4 eV from measured ones on average, and anion vacancies' 0.6 eV; formation energies were 0.5 eV off for Schottky and Frenkel pairs, nearly all in halides, and a like calculation of neutral oxygen vacancies was 0.8 eV off."}}, "run_times": {"this_property": ["Our DFT code, r²SCAN single point, 2 runs (76 atoms): 17 s (18 k-points) and 33 s (75 k-points) on 16 vCPUs (Intel Xeon).", "Our DFT code, r²SCAN single point with band energies, 3 runs (76 atoms): from 13 s (18 k-points, bands at 45 k-points) to 30 s (18 k-points, bands at 96 k-points) on 16 vCPUs, summing to 67 s.", "Our DFT code, HSE06 single point with band energies (76 atoms, 12 k-points, bands at 1 k-point): 4.8 min on 32 vCPUs (Intel Xeon).", "Our DFT code, r²SCAN DFPT Γ-point phonons, permittivity and Born charges with their ground state (76 atoms, 18 k-points, further k-points of its own for the field's response): 4.6 min on 16 vCPUs (AMD EPYC).", "pydefect, finite-size charge corrections, 14 runs: 2 to 3 s each on 4 vCPUs, summing to 33 s.", "Its runs, timed or not, include those on the perfect crystal, and any on an element, but not those behind its hull of competing phases."]}}